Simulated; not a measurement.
{"formula": "HgBeS2", "space_group": "Pna2_1", "property": "second-order optical susceptibility", "method": {"name": "r²SCAN perturbation theory to third order, for the electrons at low frequency with the ions held", "program": "The DFT code, with our own scripts for the figures over directions", "known_error": "In our tests on 17 crystals with gaps over 1.5 eV in r²SCAN, a main entry was typically 15% from the one measured with infrared light and at worst 3 times it, in NaNO₂, and small entries were far rougher."}, "notes": ["The response has local fields but no excitons, and keeps r²SCAN's own gap, which is about 2.0 eV on its k-mesh, though a mesh can miss the band edges.", "d is half of χ⁽²⁾, in Voigt's notation with x, y and z along a, b and c. Symmetry, and Kleinman's at low frequency, gives the entries that aren't listed, and all change sign in the inverted crystal.", "A powder's d is Kurtz and Perry's root mean square over orientations, which ignores phase matching. The largest d is a size, without its sign.", "Miller's ratio is the powder's d over the cube of the mean linear susceptibility.", "The tests that give the known error had no compound of Hg.", "The values leave out spin–orbit coupling.", "The remaining notes are on the crystal's structure and ground state.", "The gap in r²SCAN is typically 20 to 30% too narrow, by our tests."], "values": {"powder_d_pm_per_V": 18.1, "largest_d_with_pump_and_harmonic_polarised_alike_pm_per_V": 38.4, "light_polarised_for_that_d": "along c", "d_pm_per_V": {"d33": -38.4, "d32": 18.0, "d31": 8.96}, "refractive_indices_for_light_polarised": {"along a": 2.48, "along b": 2.606, "along c": 2.592}, "miller_ratio_pm_per_V": 0.106}, "structure": {"cell": {"a": 6.446, "b": 7.65, "c": 6.249}, "sites": [["Hg", "4a", 0.0867, 0.1249, 0], ["Be", "4a", 0.0701, 0.6254, 0.0065], ["S", "4a", 0.0507, 0.5936, 0.6683], ["S", "4a", 0.1122, 0.1553, 0.5956]], "relaxed_in": "r²SCAN", "starting_structure": "a calculated one from the Alexandria database"}, "ground_state": {"method": "r²SCAN", "program": "dft", "energy_above_hull_meV_per_atom": 44, "magnetic_order": "none"}, "run_times": {"this_property": ["r²SCAN DFPT Raman tensors and χ⁽²⁾ with their ground state (16 atoms, 48 k-points, 150-point k-mesh for the density and further k-points of its own for the field's response): 6.9 min on 16 vCPUs (AMD EPYC)."]}}